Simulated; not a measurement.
{"series": "Ions by the loss of O from IrOFₙ, in the gas", "what_changes": "the number of F ligands, n", "about": "These values are gathered from the members' own records, and the series may have further members that aren't given here. A pair of members is compared in the methods that have both. The methods disagree on it if two put it in opposite orders, each by more than any stated margin, and it's otherwise too close to tell if one is within that margin. Signs are counted likewise. A percentage is null where the mean size is within the margin. Agreement between methods doesn't show that they're right.", "quantities": [{"quantity": "the threshold at 0 K of dissociative attachment, with the electron on what is lost, in eV", "methods_and_checks": ["A threshold is the least energy that an electron has to bring for the parts at rest, with no barrier or resonance calculated, and a negative one means that the step gives out energy. Single points in PySCF, in a triple-zeta basis with diffuse functions (quadruple zeta for CCSD(T)), on ωB97X-D3(BJ) structures, with a shared spin–orbit shift and, unless the value is vertical, zero-point energy. A member may never have been made. Each ion has the lowest form that any start reached. Other isomers weren't searched for, and may lie lower. Thresholds of attachment aren't checked against measurements."], "members": [{"member": "e⁻ + IrO → Ir + O⁻", "note": "The methods disagree on the spin of IrO: the doublet is lower in r²SCAN-D4, by up to 0.04 eV. The relaxed IrO is taken as the quartet in every method. The spin–orbit shift, which is only rough for a transition metal's ions, is 0.13 eV for this value.", "ωB97M-V": 3.07, "PBE0-D3(BJ)": 3.2, "r²SCAN-D4": 3.45, "B2GP-PLYP-D3(BJ)": 3.42, "CCSD(T)": 3.24}, {"member": "e⁻ + IrOF → IrF + O⁻", "note": "ωB97M-V is 0.70 eV from CCSD(T) for this value, so the main value is unsure. CCSD(T) is unsure, since its triples move it by 0.63 eV for this value. Its own record has more doubts.", "ωB97M-V": 4.03, "PBE0-D3(BJ)": 4.26, "r²SCAN-D4": 4.56, "B2GP-PLYP-D3(BJ)": 4.78, "CCSD(T)": 4.73}, {"member": "e⁻ + IrOF2 → IrF2 + O⁻", "note": "ωB97M-V is 0.46 eV from CCSD(T) for this value, so the main value is unsure. The spin–orbit shift, which is only rough for a transition metal's ions, is 0.32 eV for this value.", "ωB97M-V": 2.38, "PBE0-D3(BJ)": 2.74, "r²SCAN-D4": 3.36, "B2GP-PLYP-D3(BJ)": 3.05, "CCSD(T)": 2.84}, {"member": "e⁻ + IrOF3 → IrF3 + O⁻", "note": "ωB97M-V is 0.50 eV from CCSD(T) for this value, so the main value is unsure. CCSD(T) is unsure, since its triples move it by 0.67 eV for this value.", "ωB97M-V": 2.23, "PBE0-D3(BJ)": 2.49, "r²SCAN-D4": 2.94, "B2GP-PLYP-D3(BJ)": 2.99, "CCSD(T)": 2.73}, {"member": "e⁻ + IrOF4 → IrF4 + O⁻", "note": "ωB97M-V is 0.38 eV from CCSD(T) for this value, so the main value is unsure.", "ωB97M-V": 0.97, "PBE0-D3(BJ)": 1.24, "r²SCAN-D4": 1.55, "B2GP-PLYP-D3(BJ)": 1.61, "CCSD(T)": 1.35}], "agreement": {"margin": 0.05, "all methods": {"on_each_member's_sign": {"agree": 5, "disagree": 0}, "on_each_pair's_order": {"agree": 10, "disagree": 0}}, "PBE0-D3(BJ) against ωB97M-V": {"on_each_member's_sign": {"agree": 5, "disagree": 0}, "on_each_pair's_order": {"agree": 10, "disagree": 0}, "mean_difference": 0.25, "mean_absolute_difference_as_percent_of_the_mean_size": 9.9, "mean_absolute_difference_in_changes_between_members_as_percent_of_their_mean_size": 7.2}, "r²SCAN-D4 against ωB97M-V": {"on_each_member's_sign": {"agree": 5, "disagree": 0}, "on_each_pair's_order": {"agree": 10, "disagree": 0}, "mean_difference": 0.636, "mean_absolute_difference_as_percent_of_the_mean_size": 25.1, "mean_absolute_difference_in_changes_between_members_as_percent_of_their_mean_size": 19.8}, "B2GP-PLYP-D3(BJ) against ωB97M-V": {"on_each_member's_sign": {"agree": 5, "disagree": 0}, "on_each_pair's_order": {"agree": 10, "disagree": 0}, "mean_difference": 0.634, "mean_absolute_difference_as_percent_of_the_mean_size": 25.0, "mean_absolute_difference_in_changes_between_members_as_percent_of_their_mean_size": 13.4}, "CCSD(T) against ωB97M-V": {"on_each_member's_sign": {"agree": 5, "disagree": 0}, "on_each_pair's_order": {"agree": 10, "disagree": 0}, "mean_difference": 0.442, "mean_absolute_difference_as_percent_of_the_mean_size": 17.4, "mean_absolute_difference_in_changes_between_members_as_percent_of_their_mean_size": 17.0}}}, {"quantity": "the threshold at 0 K of dissociative ionisation, in eV", "methods_and_checks": ["A threshold is the least energy that an electron has to bring for the parts at rest, with no barrier or resonance calculated, and a negative one means that the step gives out energy. Single points in PySCF, in a triple-zeta basis with diffuse functions (quadruple zeta for CCSD(T)), on ωB97X-D3(BJ) structures, with a shared spin–orbit shift and, unless the value is vertical, zero-point energy. A member may never have been made. Each ion has the lowest form that any start reached. Other isomers weren't searched for, and may lie lower. The check that follows covers only the members that are marked as within it. On 16 measured thresholds of dissociative ionisation (of halomethanes, three hydrides and three carbonyls), ωB97M-V is off by a mean of 0.25 eV (2.1%), which passes the limit of 3% that was set beforehand, as do its trends."], "members": [{"member": "e⁻ + IrO → Ir⁺ + O + 2 e⁻", "note": "The methods disagree on the spin of IrO: the doublet is lower in r²SCAN-D4, by up to 0.04 eV. The relaxed IrO is taken as the quartet in every method. The methods disagree on the spin of Ir⁺: the triplet is lower in ωB97M-V, by up to 0.13 eV. The relaxed Ir⁺ is taken as the quintet in every method. Its own record has more doubts.", "ωB97M-V": 13.4, "PBE0-D3(BJ)": 13.43, "r²SCAN-D4": 13.78, "B2GP-PLYP-D3(BJ)": 13.61, "CCSD(T)": 13.3}, {"member": "e⁻ + IrOF → IrF⁺ + O + 2 e⁻", "note": "ωB97M-V is 0.66 eV from CCSD(T) for this value, so the main value is unsure. CCSD(T) is unsure, since its triples move it by 0.92 eV for this value. Its own record has more doubts.", "ωB97M-V": 14.84, "PBE0-D3(BJ)": 14.97, "r²SCAN-D4": 15.54, "B2GP-PLYP-D3(BJ)": 15.59, "CCSD(T)": 15.5}, {"member": "e⁻ + IrOF2 → IrF2⁺ + O + 2 e⁻", "note": "CCSD(T) is unsure, since its triples move it by 0.72 eV for this value.", "ωB97M-V": 14.55, "PBE0-D3(BJ)": 14.57, "r²SCAN-D4": 14.96, "B2GP-PLYP-D3(BJ)": 14.98, "CCSD(T)": 14.76}, {"member": "e⁻ + IrOF3 → IrF3⁺ + O + 2 e⁻", "note": "The methods disagree on the spin of IrF3⁺: the quartet is lower in PBE0-D3(BJ) and r²SCAN-D4, by up to 0.18 eV. The relaxed IrF3⁺ is taken as the doublet in every method. ωB97M-V is 0.41 eV from CCSD(T) for this value, so the main value is unsure. Its own record has more doubts.", "ωB97M-V": 14.54, "PBE0-D3(BJ)": 14.6, "r²SCAN-D4": 15.06, "B2GP-PLYP-D3(BJ)": 15.1, "CCSD(T)": 14.95}, {"member": "e⁻ + IrOF4 → IrF4⁺ + O + 2 e⁻", "note": "The quintet of IrF4⁺ lies too close to its triplet to be sure of its spin. The singlet of IrF4⁺ lies too close to its triplet to be sure of its spin.", "ωB97M-V": 14.7, "PBE0-D3(BJ)": 14.62, "r²SCAN-D4": 14.65, "B2GP-PLYP-D3(BJ)": 14.89, "CCSD(T)": 14.89}], "agreement": {"margin": 0.05, "all methods": {"on_each_member's_sign": {"agree": 5, "disagree": 0}, "on_each_pair's_order": {"agree": 7, "disagree": 2, "too_close_to_tell": 1}}, "PBE0-D3(BJ) against ωB97M-V": {"on_each_member's_sign": {"agree": 5, "disagree": 0}, "on_each_pair's_order": {"agree": 7, "disagree": 0, "too_close_to_tell": 3}, "mean_difference": 0.032, "mean_absolute_difference_as_percent_of_the_mean_size": 0.4, "mean_absolute_difference_in_changes_between_members_as_percent_of_their_mean_size": 15.1}, "r²SCAN-D4 against ωB97M-V": {"on_each_member's_sign": {"agree": 5, "disagree": 0}, "on_each_pair's_order": {"agree": 7, "disagree": 2, "too_close_to_tell": 1}, "mean_difference": 0.392, "mean_absolute_difference_as_percent_of_the_mean_size": 2.9, "mean_absolute_difference_in_changes_between_members_as_percent_of_their_mean_size": 53.9}, "B2GP-PLYP-D3(BJ) against ωB97M-V": {"on_each_member's_sign": {"agree": 5, "disagree": 0}, "on_each_pair's_order": {"agree": 7, "disagree": 2, "too_close_to_tell": 1}, "mean_difference": 0.428, "mean_absolute_difference_as_percent_of_the_mean_size": 3.0, "mean_absolute_difference_in_changes_between_members_as_percent_of_their_mean_size": 48.4}, "CCSD(T) against ωB97M-V": {"on_each_member's_sign": {"agree": 5, "disagree": 0}, "on_each_pair's_order": {"agree": 8, "disagree": 1, "too_close_to_tell": 1}, "mean_difference": 0.274, "mean_absolute_difference_as_percent_of_the_mean_size": 2.2, "mean_absolute_difference_in_changes_between_members_as_percent_of_their_mean_size": 57.2}}}, {"quantity": "the threshold at 0 K of dissociative attachment, with the electron on what remains, in eV", "methods_and_checks": ["A threshold is the least energy that an electron has to bring for the parts at rest, with no barrier or resonance calculated, and a negative one means that the step gives out energy. Single points in PySCF, in a triple-zeta basis with diffuse functions (quadruple zeta for CCSD(T)), on ωB97X-D3(BJ) structures, with a shared spin–orbit shift and, unless the value is vertical, zero-point energy. A member may never have been made. Each ion has the lowest form that any start reached. Other isomers weren't searched for, and may lie lower. Thresholds of attachment aren't checked against measurements."], "members": [{"member": "e⁻ + IrO → Ir⁻ + O", "note": "The methods disagree on the spin of IrO: the doublet is lower in r²SCAN-D4, by up to 0.04 eV. The relaxed IrO is taken as the quartet in every method.", "ωB97M-V": 3.15, "PBE0-D3(BJ)": 3.16, "r²SCAN-D4": 3.35, "B2GP-PLYP-D3(BJ)": 3.3, "CCSD(T)": 2.97}, {"member": "e⁻ + IrOF → IrF⁻ + O", "note": "CCSD(T) is unsure, since its triples move it by 0.78 eV for this value.", "ωB97M-V": 3.89, "PBE0-D3(BJ)": 3.9, "r²SCAN-D4": 4.26, "B2GP-PLYP-D3(BJ)": 4.41, "CCSD(T)": 4.22}, {"member": "e⁻ + IrOF2 → IrF2⁻ + O", "note": "CCSD(T) is unsure, since its triples move it by 0.62 eV for this value.", "ωB97M-V": 1.35, "PBE0-D3(BJ)": 1.56, "r²SCAN-D4": 2.05, "B2GP-PLYP-D3(BJ)": 1.7, "CCSD(T)": 1.45}, {"member": "e⁻ + IrOF3 → IrF3⁻ + O", "note": "ωB97M-V is 0.36 eV from CCSD(T) for this value, so the main value is unsure. CCSD(T) is unsure, since its triples move it by 0.95 eV for this value. Its own record has more doubts.", "ωB97M-V": 0.75, "PBE0-D3(BJ)": 1.03, "r²SCAN-D4": 1.65, "B2GP-PLYP-D3(BJ)": 1.41, "CCSD(T)": 1.11}, {"member": "e⁻ + IrOF4 → IrF4⁻ + O", "note": "CCSD(T) is unsure, since its triples move it by 0.88 eV for this value.", "ωB97M-V": -1.88, "PBE0-D3(BJ)": -1.47, "r²SCAN-D4": -0.78, "B2GP-PLYP-D3(BJ)": -1.23, "CCSD(T)": -1.57}], "agreement": {"margin": 0.05, "all methods": {"on_each_member's_sign": {"agree": 5, "disagree": 0}, "on_each_pair's_order": {"agree": 10, "disagree": 0}}, "PBE0-D3(BJ) against ωB97M-V": {"on_each_member's_sign": {"agree": 5, "disagree": 0}, "on_each_pair's_order": {"agree": 10, "disagree": 0}, "mean_difference": 0.184, "mean_absolute_difference_as_percent_of_the_mean_size": 8.3, "mean_absolute_difference_in_changes_between_members_as_percent_of_their_mean_size": 7.7}, "r²SCAN-D4 against ωB97M-V": {"on_each_member's_sign": {"agree": 5, "disagree": 0}, "on_each_pair's_order": {"agree": 10, "disagree": 0}, "mean_difference": 0.654, "mean_absolute_difference_as_percent_of_the_mean_size": 29.7, "mean_absolute_difference_in_changes_between_members_as_percent_of_their_mean_size": 16.7}, "B2GP-PLYP-D3(BJ) against ωB97M-V": {"on_each_member's_sign": {"agree": 5, "disagree": 0}, "on_each_pair's_order": {"agree": 10, "disagree": 0}, "mean_difference": 0.466, "mean_absolute_difference_as_percent_of_the_mean_size": 21.1, "mean_absolute_difference_in_changes_between_members_as_percent_of_their_mean_size": 9.5}, "CCSD(T) against ωB97M-V": {"on_each_member's_sign": {"agree": 5, "disagree": 0}, "on_each_pair's_order": {"agree": 10, "disagree": 0}, "mean_difference": 0.184, "mean_absolute_difference_as_percent_of_the_mean_size": 11.6, "mean_absolute_difference_in_changes_between_members_as_percent_of_their_mean_size": 9.4}}}]}